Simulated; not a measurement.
{"fragment": "CHCCHCC", "formula": "C5H2", "face": "IrAl(110)", "about": "Part of a network of reactions for the thermal atomic layer deposition of IrAl on itself. The slab was cut from the crystal at rev-vdW-DF2's lattice (a = 3.006 Å), and is 6.5 Å thick, with its lowest 50% of atoms held and Al and Ir outermost. In rev-vdW-DF2 it had the lowest surface energy, by only 1 to 3%, of 8 endings of 5 low-index faces that aren't polar, each in its smallest cell, at chemical potentials midway between those of the film's equilibria with its two neighbouring solids. In rev-vdW-DF2's tests of this slab with Cl, CO and an adatom, a finer k-mesh than the energies' moved an energy of adsorption by up to 0.04 eV (2.2%), a wider cell (where the site was the same) by 0.02 eV (1.0%), and more held layers by 0.08 eV (4.1%), where the percentages are of those energies' mean size.", "method": "Plane-wave PAW DFT. rev-vdW-DF2 made the structures and vibrations, from starts that learned potentials proposed, and r²SCAN+rVV10, optB88-vdW and RPBE are single points on those structures. optB88-vdW is close kin to rev-vdW-DF2, so their agreement shows little, and RPBE has no dispersion, so it binds large fragments too weakly. A star marks what is adsorbed. Each fragment is alone in its cell on a clean face, where a film that grows is crowded and rough. Energies are electronic, with no zero-point energy unless they say so. The slab is Al32Ir32, with its lowest 32 atoms held, in a cell of 1.02 nm² by 22.5 Å, with a dipole correction. Its k-mesh is 2×2 shifted for structures and 3×3 for energies, which are extrapolated from a Gaussian smearing of 0.2 eV. Each energy had a search for lower electronic states. rev-vdW-DF2's also tested for a magnet, and the other methods have spin only where it found one. Free molecules and solids were relaxed in rev-vdW-DF2 too, in cells and meshes of their own, and each method has one cutoff for them and the slab. Atoms count as bonded within 1.22 times the sum of their covalent radii plus 0.1 Å, and hollows of different stacking aren't told apart. Wavenumbers are with the slab held still, so by the reduced mass the stretch of a bond to one of its atoms is too low, by up to about half where that atom is much the lighter.", "search": "The learned potential PET-MAD relaxed 112 starts, which were made by docking it at random sites. It then tried 96 changes to the lowest. Another learned potential relaxed 144 more starts. DFT relaxed 5 of the proposed structures.", "known_errors": ["Against 9 binding energies of H, O and small molecules on Ru, Rh and Ir, derived from measurements, the mean absolute error was 0.33 eV (29% of the mean size) in rev-vdW-DF2, 0.49 (43%) in r²SCAN+rVV10, 0.33 (29%) in optB88-vdW and 0.29 (25%) in RPBE. In rev-vdW-DF2, all of them were too strong. RPBE's error is mostly that of NH₃ and two alkanes, which it binds too weakly or not at all. In rev-vdW-DF2, 7 differences between them of over 0.2 eV (0.61 on average) were 25% off, and 100% had the right sign. So rev-vdW-DF2 missed our pass mark (0.2 eV and 25%, with differences under 50% off and 85% right in sign). Trends between faces are barely tested. No measured case had a halogen, a precursor or a large ligand, or was on Mo or a compound.", "A random 75 early fragments were searched again, about three times as hard and from another seed. In rev-vdW-DF2 that found a state over 0.1 eV lower (3% of a mean formation energy) in 6 of them, by at most 0.8 eV. The larger ones among them had had about 50 to 65 starts on PET-MAD, where later ones have 112."], "first_starts_that_became_something_else_on_PET-MAD": {"cyclo[C(C)CHCCH]*": 1, "cyclo[CCCHCCH]*": 1, "[CH][C]1[C]2[C][CH]12*": 1}, "formation_energy_eV": {"reaction": "5 CH4(g) → CHCCHCC* + 9 H2(g)", "rev-vdW-DF2": 7.02, "r²SCAN+rVV10": 7.59, "optB88-vdW": 7.2, "RPBE": 8.54, "range": "1.52 eV, 20% of their mean size (0.57 eV without RPBE)", "signs": "agree"}, "in_rev-vdW-DF2": {"bonded": "C to 1 Al and 2 Ir; C to 1 Al and 1 Ir (×2); C to 2 Ir", "bonds_to_the_slab_Å": {"C1–Ir(s)": [1.98, 2.35], "C1–Al(s)": [2.16], "C2–Al(s)": [2.29], "C2–Ir(s)": [2.3], "C5–Ir(s)": [2.07], "C5–Al(s)": [2.32], "C6–Ir(s)": [2.1, 2.27]}, "own_bonds_Å": {"C1–C2": 1.3, "C2–C3": 1.44, "C3–H4": 1.09, "C3–C5": 1.37, "C5–C6": 1.41, "C6–H7": 1.1}, "bader_charge_e": -1.43, "bader_charges_e": {"C1": -0.45, "C2": -0.45, "C3": 0.0, "H4": 0.08, "C5": -0.4, "C6": -0.27, "H7": 0.07}, "work_function_eV": {"clean": 5.22, "with_it": 4.65}, "d_band_centre_of_the_bonded_atoms_when_clean_eV": -1.69, "largest_move_of_a_slab_atom_Å": 0.25, "wavenumbers_cm-1": "166 213 262 273 335 384 396 440 463 548 596 731 783 919 1013 1077 1235 1547 1729 3003 3041", "poses_and_their_eV_above_it_on_the_structures_mesh": [["C to 1 Al and 2 Ir; C to 1 Al and 1 Ir (×2); C to 2 Ir", 0.0], ["C to 1 Al and 2 Ir; C to 1 Al; C to 1 Al and 1 Ir (×2)", 0.22], ["C to 1 Al and 2 Ir; C to 1 Al and 1 Ir (×3)", 0.36], ["C to 1 Al and 2 Ir (×3); C to 1 Al", 0.47], ["C to 2 Al and 1 Ir (×3); C to 1 Ir", 0.68]], "structure_Å": "C1 0.00 0.00 1.24; C2 -0.20 -1.25 1.57; C3 -0.05 -2.54 2.18; H4 -0.67 -2.80 3.05; C5 0.76 -3.47 1.57; C6 1.11 -4.83 1.54; H7 1.70 -5.28 2.35; Al(s) 1.29 -1.02 -0.17; Ir(s) -1.63 -0.88 -0.19; Ir(s) 0.08 1.43 -0.13; Al(s) -0.83 -3.38 -0.12; Ir(s) 1.94 -3.52 -0.13; Ir(s) 0.24 -5.78 -0.12"}, "run_times": ["a search for a fragment's poses with the learned potential PET-MAD (71 atoms): 402 s on 16 vCPUs (AMD EPYC).", "relaxations with a learned potential, and not DFT (71 atoms): 20 s on one shared H100.", "rev-vdW-DF2 relaxation of a slab, 6 runs (64 to 71 atoms): 18 to 240 s each on 16 vCPUs (AMD EPYC, Intel Xeon).", "rev-vdW-DF2 single point on a slab, with a search for lower electronic states, 3 runs (64 to 71 atoms): 18 to 173 s each on 16 vCPUs (AMD EPYC).", "r²SCAN+rVV10 single point on a slab, with a search for lower electronic states, 2 runs (64 to 71 atoms): 67 to 195 s each on 16 vCPUs (AMD EPYC, Intel Xeon).", "optB88-vdW single point on a slab, with a search for lower electronic states, 2 runs (64 to 71 atoms): 24 to 68 s each on 16 vCPUs (AMD EPYC).", "RPBE single point on a slab, with a search for lower electronic states, 2 runs (64 to 71 atoms): 18 to 24 s each on 16 vCPUs (AMD EPYC).", "rev-vdW-DF2 force constants of an adsorbate by finite differences in the DFT code, 2 runs (71 atoms): 422 to 954 s each on 16 vCPUs (Intel Xeon)."]}